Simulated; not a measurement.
{"formula": "Sc2Ge2O7", "space_group": "C2/m", "property": "shifts of the vibrations at Γ with pressure", "method": {"name": "harmonic modes at Γ, from force constants by perturbation theory in r²SCAN, in cells with 2% less and more volume, with the shape and atoms relaxed", "program": "The DFT code, with our own scripts for the modes and their slopes", "known_error": "In our tests on 14 insulators without moments, half of 62 measured slopes, all under 10 cm⁻¹ per GPa, were met within 0.4, and nine in ten within 1.1."}, "notes": ["A Grüneisen parameter is −d ln ν/d ln V, and a slope is that times the frequency over the bulk modulus, both at zero pressure and 0 K.", "Under 50 cm⁻¹ neither a Grüneisen parameter nor a slope counts as a value, since a small error in the forces can change them much.", "In our tests, two codes' Grüneisen parameters differed by up to 0.15 for lines above 170 cm⁻¹, and mostly by up to 0.4 for those from 90 to 150, and none under 90 was compared. For a line near 90 cm⁻¹ that pressure softens fast, they were −5.9 and −4.4.", "Polar modes are taken at their transverse frequencies.", "The cell's angles change too, so the axes' changes needn't add up to the volume's.", "Wavevectors q are in the reciprocal axes of the conventional cell.", "The remaining notes are on the crystal's structure and ground state.", "The gap in r²SCAN is typically 20 to 30% too narrow, by our tests."], "caution": "Some of these results are doubtful; see the notes after them.", "structure": {"cell": {"a": 6.569, "b": 8.696, "c": 4.921, "beta": 102.68}, "sites": [["Sc", "4g", 0, 0.3093, 0], ["Ge", "4i", 0.2369, 0, 0.4039], ["O", "2c", 0, 0, 0.5], ["O", "4i", 0.4128, 0, 0.7296], ["O", "8j", 0.2382, 0.1669, 0.2046]], "relaxed_in": "r²SCAN", "starting_structure": "a calculated one from the Open Quantum Materials Database"}, "values": {"highest_mode_slope_cm-1_per_GPa": 5.4, "highest_mode_gruneisen_parameter": 0.8, "least_gruneisen_parameter_of_modes_from_50_cm-1": -1.7, "modes": [{"frequency_cm-1": 32, "symmetry": "Au", "allowed_in": "infrared", "gruneisen_parameter": null, "slope_cm-1_per_GPa": null, "kinetic_energy_and_motion": "O 94%; bends Ge₂O₇ groups"}, {"frequency_cm-1": 33, "symmetry": "Bu", "allowed_in": "infrared", "gruneisen_parameter": null, "slope_cm-1_per_GPa": null, "kinetic_energy_and_motion": "O 84%; bends Ge₂O₇ groups"}, {"frequency_cm-1": 137, "symmetry": "Bg", "allowed_in": "Raman", "gruneisen_parameter": -1.7, "slope_cm-1_per_GPa": -1.6, "kinetic_energy_and_motion": "O 55%, Ge 41%; turns Ge₂O₇ groups"}, {"frequency_cm-1": 180, "symmetry": "Bu", "allowed_in": "infrared", "gruneisen_parameter": -0.57, "slope_cm-1_per_GPa": -0.7, "kinetic_energy_and_motion": "O 35%, Ge 33%, Sc 32%; bends Ge₂O₇ groups"}, {"frequency_cm-1": 202, "symmetry": "Bg", "allowed_in": "Raman", "gruneisen_parameter": 0.49, "slope_cm-1_per_GPa": 0.7, "kinetic_energy_and_motion": "Sc 83%, O 15%"}, {"frequency_cm-1": 207, "symmetry": "Ag", "allowed_in": "Raman", "gruneisen_parameter": 0.47, "slope_cm-1_per_GPa": 0.7, "kinetic_energy_and_motion": "Ge 53%, O 25%, Sc 22%; turns Ge₂O₇ groups"}, {"frequency_cm-1": 228, "symmetry": "Au", "allowed_in": "infrared", "gruneisen_parameter": -1.28, "slope_cm-1_per_GPa": -1.9, "kinetic_energy_and_motion": "O 95%; bends Ge₂O₇ groups"}, {"frequency_cm-1": 235, "symmetry": "Bg", "allowed_in": "Raman", "gruneisen_parameter": 1.01, "slope_cm-1_per_GPa": 1.6, "kinetic_energy_and_motion": "Sc 52%, O 29%, Ge 19%"}, {"frequency_cm-1": 261, "symmetry": "Bu", "allowed_in": "infrared", "gruneisen_parameter": -0.54, "slope_cm-1_per_GPa": -0.9, "kinetic_energy_and_motion": "O 74%, Sc 16%; bends Ge₂O₇ groups"}, {"frequency_cm-1": 294, "symmetry": "Ag", "allowed_in": "Raman", "gruneisen_parameter": 0.92, "slope_cm-1_per_GPa": 1.8, "kinetic_energy_and_motion": "O 59%, Ge 26%"}, {"frequency_cm-1": 302, "symmetry": "Bu", "allowed_in": "infrared", "gruneisen_parameter": 0.82, "slope_cm-1_per_GPa": 1.6, "kinetic_energy_and_motion": "O 63%, Sc 31%; bends Ge₂O₇ groups"}, {"frequency_cm-1": 321, "symmetry": "Ag", "allowed_in": "Raman", "gruneisen_parameter": -0.19, "slope_cm-1_per_GPa": -0.4, "kinetic_energy_and_motion": "O 61%, Ge 38%; bends Ge₂O₇ groups"}, {"frequency_cm-1": 326, "symmetry": "Au", "allowed_in": "infrared", "gruneisen_parameter": 1.01, "slope_cm-1_per_GPa": 2.2, "kinetic_energy_and_motion": "Sc 52%, Ge 36%"}, {"frequency_cm-1": 341, "symmetry": "Ag", "allowed_in": "Raman", "gruneisen_parameter": 0.31, "slope_cm-1_per_GPa": 0.7, "kinetic_energy_and_motion": "O 59%, Sc 23%, Ge 18%; bends Ge₂O₇ groups"}, {"frequency_cm-1": 353, "symmetry": "Bg", "allowed_in": "Raman", "gruneisen_parameter": 2.09, "slope_cm-1_per_GPa": 4.8, "kinetic_energy_and_motion": "O 80%; bends Ge₂O₇ groups"}, {"frequency_cm-1": 374, "symmetry": "Au", "allowed_in": "infrared", "gruneisen_parameter": 2.04, "slope_cm-1_per_GPa": 5.0, "kinetic_energy_and_motion": "O 85%; bends Ge₂O₇ groups"}, {"frequency_cm-1": 381, "symmetry": "Bu", "allowed_in": "infrared", "gruneisen_parameter": 0.96, "slope_cm-1_per_GPa": 2.4, "kinetic_energy_and_motion": "Sc 53%, Ge 25%, O 23%"}, {"frequency_cm-1": 395, "symmetry": "Ag", "allowed_in": "Raman", "gruneisen_parameter": 1.61, "slope_cm-1_per_GPa": 4.2, "kinetic_energy_and_motion": "Sc 37%, O 33%, Ge 31%; stretches Sc–O"}, {"frequency_cm-1": 420, "symmetry": "Bg", "allowed_in": "Raman", "gruneisen_parameter": 2.06, "slope_cm-1_per_GPa": 5.7, "kinetic_energy_and_motion": "O 58%, Sc 33%; stretches Sc–O"}, {"frequency_cm-1": 433, "symmetry": "Bu", "allowed_in": "infrared", "gruneisen_parameter": 1.87, "slope_cm-1_per_GPa": 5.3, "kinetic_energy_and_motion": "O 82%; bends Ge₂O₇ groups"}, {"frequency_cm-1": 450, "symmetry": "Bg", "allowed_in": "Raman", "gruneisen_parameter": 1.53, "slope_cm-1_per_GPa": 4.5, "kinetic_energy_and_motion": "O 74%, Sc 17%; bends Ge₂O₇ groups"}, {"frequency_cm-1": 501, "symmetry": "Ag", "allowed_in": "Raman", "gruneisen_parameter": 0.8, "slope_cm-1_per_GPa": 2.6, "kinetic_energy_and_motion": "O 77%, Ge 21%; bends Ge₂O₇ groups"}, {"frequency_cm-1": 550, "symmetry": "Au", "allowed_in": "infrared", "gruneisen_parameter": 1.34, "slope_cm-1_per_GPa": 4.9, "kinetic_energy_and_motion": "O 95%; bends Ge₂O₇ groups"}, {"frequency_cm-1": 705, "symmetry": "Bu", "allowed_in": "infrared", "gruneisen_parameter": 1.34, "slope_cm-1_per_GPa": 6.2, "kinetic_energy_and_motion": "O 82%, Ge 18%; stretches Ge–O antisymmetrically"}, {"frequency_cm-1": 731, "symmetry": "Au", "allowed_in": "infrared", "gruneisen_parameter": 1.32, "slope_cm-1_per_GPa": 6.3, "kinetic_energy_and_motion": "O 87%; stretches Ge–O antisymmetrically"}, {"frequency_cm-1": 747, "symmetry": "Bu", "allowed_in": "infrared", "gruneisen_parameter": 1.19, "slope_cm-1_per_GPa": 5.8, "kinetic_energy_and_motion": "O 97%; stretches Ge–O symmetrically"}, {"frequency_cm-1": 779, "symmetry": "Ag", "allowed_in": "Raman", "gruneisen_parameter": 1.35, "slope_cm-1_per_GPa": 6.9, "kinetic_energy_and_motion": "O 90%; stretches Ge–O antisymmetrically"}, {"frequency_cm-1": 783, "symmetry": "Bg", "allowed_in": "Raman", "gruneisen_parameter": 1.21, "slope_cm-1_per_GPa": 6.2, "kinetic_energy_and_motion": "O 88%; stretches Ge–O antisymmetrically"}, {"frequency_cm-1": 827, "symmetry": "Ag", "allowed_in": "Raman", "gruneisen_parameter": 1.03, "slope_cm-1_per_GPa": 5.6, "kinetic_energy_and_motion": "O 97%; stretches Ge–O symmetrically"}, {"frequency_cm-1": 1031, "symmetry": "Bu", "allowed_in": "infrared", "gruneisen_parameter": 0.8, "slope_cm-1_per_GPa": 5.4, "kinetic_energy_and_motion": "O 95%; stretches Ge–O antisymmetrically"}], "bulk_modulus_GPa": 152, "percent_change_of_axes_for_1_percent_of_volume": {"a": 0.27, "b": 0.47, "c": 0.31}}, "ground_state": {"method": "r²SCAN", "program": "dft", "energy_above_hull_meV_per_atom": 11, "magnetic_order": "none"}, "notes_on_the_results": {"notes": ["The line at 33 cm⁻¹ would turn imaginary within the range of volume, so its slope holds only close to the relaxed crystal.", "Its harmonic spectrum, by frozen waves, has a mode of 44i cm⁻¹ at q = (1/2, 1/2, 1/2), so the crystal may distort at 0 K, and all of this is for the undistorted structure.", "The remaining notes are on the crystal's structure and ground state.", "The crystal lies 11 meV per atom above another structure of this formula, one from the Materials Project in space group Fd-3m."]}, "run_times": {"this_property": ["r²SCAN relaxation in a fixed cell, 7 runs (11 atoms, 270 k-points): from 7 s (2 steps) to 16 s (5 steps) on 16 vCPUs (AMD EPYC), summing to 73 s.", "r²SCAN DFPT Γ-point phonons with their ground state, 3 runs (11 atoms, 80 k-points): 12 to 14 s each on 16 vCPUs (AMD EPYC), summing to 38 s.", "Together these used 30 vCPU-minutes."]}}